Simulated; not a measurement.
{"material": "amorphous Hf₅₄Si₂₄Ta₂₂ oxide", "family": "amorphous high-κ oxides", "design": {"base": "Hf", "second": "Si", "second_percent": 24, "third": "Ta", "third_percent": 22, "fourth": null, "fourth_percent": 0, "nitrogen": 0}, "nominal_atomic_percent": {"Hf": 17.36, "O": 67.85, "Si": 7.72, "Ta": 7.07}, "method": "One cell of this glass, which learned potentials quenched from the melt and DFT then relaxed. One cell's values scatter about the glass's. Springs kept the hot anions from pairing. So fast a quench leaves more disorder than a real glass has, and the composition may really crystallise or unmix. VASP then calculated the cells in r²SCAN+rVV10 at one k-point, without spin. A cell counts as relaxed if no force is over 0.15 eV/Å. A learned potential proposes how the ions follow a strain or a field, and directions in which it slides are pinned. That can leave one cell's modulus a fifth too high. The moduli are Voigt's averages, an upper bound. Neighbours are counted within 1.32 times the cation's usual distance to its three nearest anions, and their means are over the cations. The mean bond length averages each kind of bond's median. The formation energy is from the elements' crystals and molecules, whose runs had their own cutoff and k-meshes, with no correction. The electrons' responses are plain r²SCAN's. The spectrum is of independent electrons on a finer mesh, with the empty bands raised by HSE06's shift. Tauc's line is fitted where α is 30,000 to 200,000 per cm, and no gap is given where it ends well below the cells' lowest transitions. The index is at 633 nm, from ε∞ in a finite field, with that spectrum's dispersion.", "check_against_measurements": {"summary": "Against measurements on dense films and bulk glasses of oxides and oxynitrides, this method's mean error, and its root-mean-square error in a change, were: density 1% low and 5% (45 cases); Young's modulus 18% low and 21% (29 cases); index 1% high and 3% (34 cases); dielectric constant κ 3% low and 37% (76 cases); Tauc gap 13% low and 23% (31 cases, and 1 with no value). Over amorphous materials of all sorts, they were 1% high and 2% for 50 bond lengths, and 1% high and 13% for 53 coordination numbers. No formation energy or thermal conductivity was compared.", "properties": {"density": {"bar": "met", "least_change_taken_as_resolved": "12%"}, "Young's modulus": {"bar": "missed, with an error in a change of 21% (23% among films), against a bar of 11% and 64% for predicting no change", "least_change_taken_as_resolved": "26%"}, "refractive index": {"bar": "missed, with an error in a change of 4.1% among films, against a bar of 3.5% and 19% for predicting no change", "least_change_taken_as_resolved": "7%"}, "dielectric constant κ": {"bar": "missed, with an error in a change of 37% (45% among films), against a bar of 15% and 90% for predicting no change", "least_change_taken_as_resolved": "57%"}, "Tauc gap": {"bar": "missed, with an error in a change of 23%, against a bar of 9% and 39% for predicting no change", "least_change_taken_as_resolved": "26%"}, "mean bond length": {"bar": "missed, with an error in a change of 2.7% among films, against a bar of 2% and 22% for predicting no change", "least_change_taken_as_resolved": "4%"}, "mean coordination number": {"bar": "missed, with an error in a change of 13% (15% among films), against a bar of 10% and 69% for predicting no change", "least_change_taken_as_resolved": "17%"}}}, "atoms_in_the_cell": {"Hf": 17, "O": 70, "Si": 8, "Ta": 8}, "density_g_per_cm3": 7.073, "youngs_modulus_gpa": 107.515, "mean_coordination": 5.788, "mean_bond_length_angstrom": 1.994, "formation_energy_ev_per_atom": -3.331, "static_dielectric_constant": 12.379, "refractive_index": 1.934, "tauc_gap_ev": 5.127, "bulk_modulus_gpa": 91.009, "shear_modulus_gpa": 41.254, "electronic_dielectric_constant": 3.634, "hse06_gap_between_levels_at_gamma_ev": 5.132, "failures": [], "structure_from_the_learned_potential": {"cubic_cell_side_angstrom": 11.124, "positions_angstrom": {"Hf": [[4.444, 1.278, 4.032], [3.417, 9.342, 4.992], [7.028, 5.159, 0.342], [9.897, 0.552, 3.502], [0.983, 7.38, 5.566], [6.655, 5.769, 8.344], [6.488, 3.39, 5.709], [0.393, 6.339, 10.3], [2.839, 8.291, 10.836], [8.463, 10.951, 9.968], [8.946, 5.071, 5.814], [3.829, 5.164, 0.265], [3.678, 10.567, 8.696], [8.634, 2.754, 9.127], [8.98, 7.964, 7.347], [1.837, 0.66, 6.063], [9.943, 1.558, 6.68]], "O": [[3.307, 1.159, 7.749], [0.351, 5.15, 0.892], [2.781, 7.302, 6.286], [5.152, 3.383, 7.206], [8.454, 0.992, 8.215], [8.721, 5.971, 7.656], [2.822, 10.09, 6.798], [7.407, 9.521, 6.241], [6.826, 5.308, 6.279], [0.261, 5.171, 8.797], [6.819, 6.946, 1.387], [8.121, 3.195, 6.898], [1.746, 10.501, 9.45], [9.901, 7.635, 9.294], [5.264, 10.395, 4.46], [5.479, 4.558, 1.575], [3.337, 3.29, 0.611], [6.667, 0.25, 10.919], [5.534, 6.171, 3.641], [2.181, 9.91, 0.883], [4.93, 8.422, 6.46], [2.31, 4.635, 6.912], [5.642, 10.318, 8.126], [1.335, 6.5, 3.646], [3.996, 7.18, 1.199], [8.626, 0.895, 5.341], [1.032, 8.236, 9.883], [1.434, 9.045, 4.711], [1.485, 1.664, 10.984], [2.971, 3.245, 9.24], [8.945, 7.272, 5.342], [10.309, 3.467, 5.843], [1.559, 7.404, 1.496], [3.948, 0.992, 10.396], [7.32, 4.163, 9.61], [10.964, 5.751, 6.144], [4.656, 1.057, 2.061], [9.264, 9.763, 8.326], [10.526, 10.492, 10.338], [4.754, 6.145, 7.795], [7.935, 4.05, 4.233], [0.08, 0.918, 5.009], [2.847, 0.048, 4.317], [3.676, 7.959, 3.464], [8.327, 4.257, 1.529], [5.019, 3.534, 4.021], [10.397, 2.927, 8.326], [2.453, 6.214, 10.398], [5.348, 5.489, 10.235], [7.796, 6.557, 10.188], [11.073, 8.348, 7.103], [8.961, 1.618, 10.667], [3.308, 5.306, 2.607], [9.965, 7.047, 0.538], [7.224, 8.485, 3.663], [9.624, 2.413, 2.961], [3.255, 2.204, 5.471], [7.817, 0.146, 2.99], [0.194, 0.012, 7.423], [10.046, 5.065, 3.337], [8.26, 9.125, 10.901], [4.329, 9.67, 10.549], [9.255, 9.791, 4.433], [5.457, 9.522, 1.768], [3.485, 8.313, 8.713], [6.954, 7.887, 8.05], [9.84, 7.733, 2.959], [1.242, 2.397, 6.997], [6.205, 1.417, 5.072], [11.02, 0.099, 1.889]], "Si": [[8.876, 7.702, 10.596], [8.966, 3.855, 2.947], [2.735, 6.917, 2.581], [2.944, 2.291, 10.562], [4.866, 4.824, 3.067], [6.208, 9.123, 7.253], [3.932, 7.432, 7.432], [8.82, 8.295, 4.048]], "Ta": [[3.327, 3.044, 7.319], [7.227, 10.838, 4.658], [0.103, 9.623, 8.632], [5.76, 7.814, 2.554], [0.878, 11.075, 0.32], [0.457, 4.184, 7.207], [10.991, 6.348, 2.235], [5.102, 11.011, 0.62]]}}, "structure_relaxed_by_dft": {"cubic_cell_side_angstrom": 11.101, "positions_angstrom": {"Hf": [[4.426, 1.284, 4.017], [3.406, 9.33, 4.977], [7.002, 5.142, 0.333], [9.884, 0.542, 3.494], [0.958, 7.378, 5.541], [6.634, 5.738, 8.321], [6.472, 3.365, 5.71], [0.393, 6.335, 10.283], [2.853, 8.28, 10.801], [8.444, 10.928, 9.947], [8.922, 5.057, 5.783], [3.806, 5.142, 0.254], [3.679, 10.555, 8.67], [8.628, 2.748, 9.109], [8.969, 7.935, 7.347], [1.835, 0.676, 6.051], [9.913, 1.563, 6.658]], "O": [[3.27, 1.171, 7.755], [0.329, 5.12, 0.883], [2.76, 7.308, 6.256], [5.166, 3.379, 7.235], [8.426, 0.989, 8.198], [8.696, 5.942, 7.637], [2.819, 10.084, 6.785], [7.399, 9.501, 6.218], [6.814, 5.287, 6.251], [0.26, 5.173, 8.784], [6.81, 6.933, 1.387], [8.116, 3.178, 6.885], [1.754, 10.476, 9.452], [9.877, 7.606, 9.278], [5.239, 10.373, 4.444], [5.464, 4.548, 1.566], [3.33, 3.269, 0.645], [6.652, 0.271, 10.881], [5.52, 6.153, 3.637], [2.212, 9.888, 0.887], [4.919, 8.412, 6.439], [2.316, 4.648, 6.902], [5.64, 10.309, 8.103], [1.338, 6.487, 3.64], [3.988, 7.157, 1.197], [8.605, 0.894, 5.323], [1.033, 8.226, 9.859], [1.418, 9.044, 4.69], [1.467, 1.665, 10.968], [2.964, 3.26, 9.245], [8.931, 7.259, 5.337], [10.29, 3.462, 5.823], [1.547, 7.376, 1.482], [3.936, 0.991, 10.371], [7.305, 4.15, 9.592], [10.938, 5.748, 6.128], [4.639, 1.059, 2.051], [9.239, 9.739, 8.311], [10.506, 10.45, 10.324], [4.736, 6.124, 7.759], [7.908, 4.022, 4.22], [0.076, 0.928, 5.01], [2.829, 0.065, 4.31], [3.672, 7.941, 3.458], [8.32, 4.266, 1.522], [5.01, 3.513, 4.01], [10.386, 2.921, 8.299], [2.445, 6.206, 10.368], [5.328, 5.475, 10.205], [7.771, 6.542, 10.162], [11.053, 8.334, 7.093], [8.973, 1.605, 10.649], [3.291, 5.283, 2.605], [9.939, 7.029, 0.546], [7.21, 8.484, 3.671], [9.615, 2.403, 2.953], [3.278, 2.209, 5.48], [7.816, 0.124, 2.961], [0.204, 0.025, 7.421], [10.025, 5.055, 3.368], [8.243, 9.11, 10.889], [4.34, 9.644, 10.508], [9.259, 9.771, 4.436], [5.437, 9.498, 1.757], [3.472, 8.301, 8.681], [6.938, 7.863, 8.03], [9.809, 7.714, 2.945], [1.25, 2.415, 6.972], [6.19, 1.403, 5.057], [11.014, 0.067, 1.904]], "Si": [[8.848, 7.684, 10.583], [8.951, 3.846, 2.941], [2.728, 6.898, 2.576], [2.929, 2.287, 10.558], [4.849, 4.807, 3.06], [6.203, 9.104, 7.235], [3.916, 7.414, 7.398], [8.807, 8.281, 4.046]], "Ta": [[3.329, 3.057, 7.315], [7.21, 10.807, 4.636], [0.109, 9.612, 8.618], [5.746, 7.8, 2.558], [0.887, 11.04, 0.322], [0.455, 4.189, 7.188], [10.965, 6.325, 2.227], [5.091, 10.993, 0.613]]}}, "run_times": ["melt and quench on the learned potential PET-MAD-S 1.6 (100 atoms): 4,284 s on 4 vCPUs (Intel Xeon).", "r²SCAN+rVV10 relaxation in VASP, 6 runs (99 to 103 atoms): 372 to 1,477 s each on 16 vCPUs (AMD EPYC, Intel Xeon).", "r²SCAN response to a field in VASP, 4 runs (99 to 103 atoms): 1,122 to 2,468 s each on 16 vCPUs (AMD EPYC, Intel Xeon).", "r²SCAN+rVV10 force constants in VASP, 4 runs (99 to 103 atoms): 664 to 814 s each on 16 vCPUs (AMD EPYC).", "r²SCAN+rVV10 elastic constants in VASP, 6 runs (99 to 103 atoms): 885 to 1,379 s each on 16 vCPUs (AMD EPYC, Intel Xeon).", "HSE06 levels in VASP, 4 runs (99 to 103 atoms): 115 to 305 s each on 16 vCPUs (AMD EPYC).", "r²SCAN optical spectrum in VASP, 4 runs (99 to 103 atoms): 574 to 1,220 s each on 16 vCPUs (AMD EPYC).", "melt and quench on the learned potential PET-MAD-S 1.6 (with VASP's single points, to correct its pressure), 5 runs (99 to 103 atoms): 6,460 to 14,265 s each on 4 vCPUs (AMD EPYC).", "r²SCAN response to a field in VASP (again, by damped steps, as the Born charges had missed their sum rule) (103 atoms): 3,026 s on 16 vCPUs (Intel Xeon)."]}